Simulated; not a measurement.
{"formula": "CsRbAu2ZrTe4", "space_group": "P2", "property": "Mössbauer parameters", "of": {"nucleus": "197Au"}, "method": {"name": "r²SCAN+rVV10", "program": "dft", "known_error": "Those of linear gold(I) were 11 to 38% too small, and those of square-planar gold(III) up to 1.9 mm/s off, most of all where the measured one is near zero."}, "notes": ["Spin–orbit coupling is left out, which can move the gradients at and beside Au and Te. In our tests it moved some heavy elements' by next to nothing, and Bi's in Bi₂Se₃ by over half.", "The remaining notes are on the crystal's structure and ground state.", "The gap in r²SCAN+rVV10 is typically 20 to 30% too narrow, by our tests."], "structure": {"cell": {"a": 6.398, "b": 6.394, "c": 8.132, "beta": 112.7}, "sites": [["Cs", "1a", 0, 0, 0], ["Rb", "1c", 0.5, 0.4917, 0], ["Au", "1b", 0, 0.7465, 0.5], ["Au", "1d", 0.5, 0.2453, 0.5], ["Zr", "1d", 0.5, 0.7432, 0.5], ["Te", "2e", 0.1444, 0.4953, 0.2856], ["Te", "2e", 0.3579, 0.9924, 0.7152]], "relaxed_in": "r²SCAN+rVV10", "starting_structure": "a calculated one from the Open Quantum Materials Database"}, "values": {"sites": {"Au1": {"isomer_shift_mm_per_s": null, "quadrupole_splitting_mm_per_s": -0.98, "Vzz_1e21_V_per_m2": -8.94, "asymmetry": 0.45, "Vzz_axis": "along a"}, "Au2": {"isomer_shift_mm_per_s": null, "quadrupole_splitting_mm_per_s": -0.97, "Vzz_1e21_V_per_m2": -8.87, "asymmetry": 0.46, "Vzz_axis": "along b"}}}, "ground_state": {"method": "r²SCAN+rVV10", "program": "dft", "energy_above_hull_meV_per_atom": 4, "magnetic_order": "none"}, "notes_on_the_results": {"notes": ["The parameters are for atoms at rest. Velocities are for the γ ray of 77.3 keV. The splitting has the sign of eQVzz, for the ground level's tabulated quadrupole moment Q of +547 mb (Stone, IAEA, INDC(NDS)-0833, 2021). A site's number counts its element's sites in the structure's order.", "At Au1 the isomer shift comes out as −0.37 mm/s.", "At Au2 the isomer shift comes out as −0.35 mm/s.", "By Löwdin's projections in the DFT code, Au1's d orbitals hold 9.75 electrons, and dxy + dx²−y² − (dxz + dyz)/2 − dz² is +0.03, with z along the axis of Vzz; Au2's d orbitals hold 9.75 electrons, and dxy + dx²−y² − (dxz + dyz)/2 − dz² is +0.03, with z along the axis of Vzz. These counts move charge from anions to cations, so they compare only between sites with like neighbours, and to about 0.03 electron. A positive imbalance makes Vzz more positive, but uneven p orbitals, which aren't counted, often outweigh it.", "The isomer shift is against a source in Pt, from the density at the nucleus by a straight line that is fitted to the measured shifts of 12 sites. It misses those by nearly a fifth of their range, so the shift isn't given as a value."]}, "run_times": {"this_property": ["r²SCAN+rVV10 single point with electric field gradients (9 atoms, 126 k-points): 49 s on 4 vCPUs (Intel Xeon).", "r²SCAN+rVV10 single point (9 atoms, 126 k-points): 57 s on 4 vCPUs (AMD EPYC).", "Together these used 7.1 vCPU-minutes."]}}